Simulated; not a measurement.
{"formula": "Ta5Al3C", "space_group": "P6_3/mcm", "property": "electric field gradients and quadrupole couplings", "method": {"name": "r²SCAN", "program": "dft", "known_error": "In our tests on 74 crystals, 83 quadrupole couplings of various elements lay typically 10% from the measured ones, and within 25% four times in five, though small ones can be far off."}, "notes": ["The gradients are for atoms at rest. Vzz is the tensor's principal value of largest size. A coupling is the size of eQVzz/h, for the isotope's tabulated quadrupole moment Q (Stone, IAEA, INDC(NDS)-0833, 2021). A site's number counts its element's sites in the structure's order.", "Spin–orbit coupling is left out, which can move the gradients at and beside Ta. In our tests it moved some heavy elements' by next to nothing, and Bi's in Bi₂Se₃ by over half."], "caution": "Some of these results are doubtful; see the notes after them.", "values": {"sites": {"Ta1": {"Vzz_1e21_V_per_m2": -19.5, "asymmetry": 0.0, "isotope": "181Ta", "quadrupole_coupling_size_MHz": 1494, "highest_NQR_line_MHz": 320}, "Ta2": {"Vzz_1e21_V_per_m2": -8.4, "asymmetry": 0.08, "isotope": "181Ta", "quadrupole_coupling_size_MHz": 644, "highest_NQR_line_MHz": 138}, "Al": {"Vzz_1e21_V_per_m2": -2.63, "asymmetry": 0.71, "Vzz_axis": "at right angles to c", "isotope": "27Al", "quadrupole_coupling_size_MHz": 9.31, "highest_NQR_line_MHz": 2.59}, "C": {"Vzz_1e21_V_per_m2": -0.58, "asymmetry": 0.0}}}, "structure": {"cell": {"a": 7.762, "c": 5.315}, "sites": [["Ta", "4d", "1/3", "2/3", 0], ["Ta", "6g", 0.2323, 0, 0.25], ["Al", "6g", 0.5914, 0, 0.25], ["C", "2b", 0, 0, 0]], "relaxed_in": "r²SCAN", "starting_structure": "a calculated one from the Materials Project"}, "ground_state": {"method": "r²SCAN", "program": "dft", "energy_above_hull_meV_per_atom": 42, "magnetic_order": "none"}, "notes_on_the_results": {"notes": ["By Löwdin's projections, Al's p orbital along the axis of Vzz holds 0.91 electrons, and the two across it 0.82 each on average. These counts move charge from anions to cations, so they compare only between sites with like neighbours, and to about 0.03 electron. In our tests an imbalance of under 0.2 electron followed the gradient poorly.", "At Ta1, Ta2 and C, a coarser mesh of k-points may change the gradient by up to a quarter, or by 0.04 × 10²¹ V/m² where it is small."]}, "run_times": {"this_property": ["r²SCAN single point with electric field gradients, 2 runs (18 atoms): 10 s (490 k-points) and 12 s (768 k-points) on 16 vCPUs (AMD EPYC).", "r²SCAN single point (18 atoms, 490 k-points): 10 s on 16 vCPUs (AMD EPYC).", "Together these used 8.5 vCPU-minutes."]}}